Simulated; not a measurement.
{"formula": "MnFe15", "space_group": "Pm-3m", "property": "optical response and colour of a metal", "method": {"name": "r²SCAN", "program": "dft", "known_error": "In our tests on 21 metals, its reflectance near 633 nm missed the measured one by 4 percentage points in the median, but by 19 to 28 in copper, TiN and AuAl₂, and in an earlier test by 38 in VN."}, "notes": ["The spectrum is that of independent particles, without local fields or spin–orbit coupling. The free electrons' damping isn't calculated, but taken as 0.1 eV. The transitions between bands are smeared by 0.1 eV, and their lifetimes, which would smooth peaks and dips, are left out.", "A reflectance is a flat surface's at normal incidence, and the colour is that of its mirror reflection in daylight. They and ε are means over polarisations. The film is free-standing and has that mean ε, and the sunlight is AM1.5G. The sphere is far smaller than the wavelength, and a value for a range is a mean over photon energy.", "These are the figures of the magnetic order that is given, and can change much with that order. The plasma energy and colour can be far off if the moments are false.", "The lowest plasmon is taken as the first energy at which ε₁ rises through zero with an ε₂ under 2, or under 5 if that zero is sharp. The strongest peak of energy loss can lie far higher. Over 8 eV ε₁ often grazes zero, so the plasmon can be many eV wide, and another zero could have counted. Its energy hasn't been tested against measurement.", "The remaining notes are on the crystal's structure and ground state.", "r²SCAN puts the magnetic metals Cr, Fe and Co too low in energy beside many of their compounds, so one that has been made can seem unstable, most of all where that element is among its competing phases.", "r²SCAN can give a metal moments that are too large, or that the real one lacks, and can choose the wrong order."], "structure": {"cell": {"a": 5.732}, "sites": [["Mn", "1a", 0, 0, 0], ["Fe", "1b", 0.5, 0.5, 0.5], ["Fe", "3c", 0, 0.5, 0.5], ["Fe", "3d", 0.5, 0, 0], ["Fe", "8g", 0.2528, 0.2528, 0.2528]], "relaxed_in": "r²SCAN", "starting_structure": "a guess, made by putting other elements into another crystal's structure, and relaxing or resizing it with learned potentials"}, "values": {"unscreened_plasma_energy_of_free_electrons_eV": 4.13, "lowest_plasmon_eV": 8.98, "interband_onset_eV": null, "reflectance_percent": {"450 nm": 52, "550 nm": 55, "633 nm": 60, "650 nm": 61}, "permittivity_at_633_nm": {"ε1": -5.9, "ε2": 19}, "interband_ε2": {"0.5 eV": 81, "0.75 eV": 44, "1 eV": 42, "1.25 eV": 42, "1.5 eV": 33, "2 eV": 19, "3 eV": 17, "5 eV": 6.1}, "plasmonic_quality_−ε1/ε2_at_633_nm": 0.31, "colour_CIELAB": {"L*": 79, "a*": 2, "b*": 3, "C*": 4}, "sunlight_absorbed_by_an_opaque_piece_percent": 37, "daylight_through_a_10_nm_film_percent": 24, "absorption_of_a_small_sphere_in_water_um2_per_um3": {"400 to 700 nm": 15, "700 to 1350 nm": 4.0}, "mean_interband_ε2_from_800_to_2500_nm": 44}, "ground_state": {"method": "r²SCAN", "program": "dft", "energy_above_hull_meV_per_atom": 25, "magnetic_order": "ferrimagnetic"}, "notes_on_the_results": {"notes": ["The mean ε₁ first rises through zero at 7.07 eV, but with an ε₂ of 3.5 that is too damped to count as a plasmon. With such a loss a zero counts only if its width is under a fifth of its energy, and this one's width is 2.50 eV. The lowest zero that is sharp, or has little loss, is the plasmon at 8.98 eV.", "Up to 8 eV, the mean ε₂ of the transitions between bands has a local peak of 5.1 at 7.4 eV. It is already over 1 at 0.3 eV, the lowest energy that is looked at, so no onset is given. A clear window, in which it stays under 1 just above the plasmon, is looked for only where the plasmon lies under 5 eV.", "The absorption of a small sphere of it in water has no strong, clear peak between 0.5 and 5 eV, but rises to 81 μm² per μm³ by 5 eV. The sphere's plasmon needs ε₁ near −3.5 and a small ε₂."]}, "run_times": {"this_property": ["r²SCAN single point with independent-particle optics (16 atoms, 1,024 k-points, 141 empty bands, spin-polarised): 27 min on 16 vCPUs (AMD EPYC)."]}}